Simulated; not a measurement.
{"formula": "RbCd4P3", "space_group": "R-3m", "property": "refractive index and optical absorption", "method": {"name": "r²SCAN+rVV10 by independent particles, moved to HSE06's gap, without excitons, local fields, phonons or spin–orbit coupling", "program": "dft", "known_error": "In our tests on 54 crystals with direct gaps over 1.2 eV, it missed the refractive index measured below the gap by 3% on average, while Abbe numbers were about a quarter too high, and absorption near the edge was often only half the measured."}, "caution": "Some of these results are doubtful; see the notes after them.", "structure": {"cell": {"a": 4.355, "c": 36.353}, "sites": [["Rb", "3a", 0, 0, 0], ["Cd", "6c", 0, 0, 0.1973], ["Cd", "6c", 0, 0, 0.4119], ["P", "3b", 0, 0, 0.5], ["P", "6c", 0, 0, 0.2681]], "relaxed_in": "r²SCAN+rVV10", "starting_structure": "a calculated one, made by putting other elements into a structure from the Materials Project or the Crystallography Open Database and relaxing it with the learned potential PET-OMat"}, "values": {"refractive_index_at_long_wavelengths": 3.21, "electronic_permittivity": 10.3, "refractive_index_at_589_nm": 4.07, "refractive_index_at_589_nm_by_polarisation": {"across c": 4.06, "along c": 4.11}, "birefringence_at_long_wavelengths": 0.295, "birefringence_at_589_nm": 0.053, "abbe_number": null, "onset_of_direct_absorption_at_1_per_μm_eV": 0.65, "onset_above_band_gap_eV": 0.05, "onset_of_direct_absorption_at_10_per_μm_eV": 2.08, "direct_absorption_at_589_nm_per_μm": 12, "efficiency_of_an_ideal_solar_cell_0.5_μm_thick_by_direct_absorption_percent": 16.3}, "ground_state": {"method": "r²SCAN+rVV10", "program": "dft", "energy_above_hull_meV_per_atom": 0, "magnetic_order": "none"}, "notes_on_the_results": {"notes": ["Every transition is moved up by 0.32 eV, which makes the least direct gap 0.60 eV, as in HSE06. That is also its band gap.", "The transition across r²SCAN+rVV10's least direct gap, at Γ, is allowed: its Kane energy 2|p|²/m is 2.14 eV, as a mean over polarisations (3.2 across c and 0.00 along c). That is summed over the 2 transitions within about 0.03 eV of the lowest.", "Some polarisation reaches 1 per μm at 0.62 eV, and at 1.25 eV all of them do, a spread of 0.63 eV. By axis, it is first reached at 0.62 eV across c and 1.25 eV along c. In between, the strongest absorption falls back to 1.7 per μm, at 1.25 eV.", "Up to 8 eV, the mean ε₂, smoothed by 0.1 eV, has peaks of 1.1 at 0.8 eV, 9.2 at 2.4 eV, 15 at 3.6 eV and 18 at 4.6 eV.", "Light of 589 nm lies above the direct gap, so the index there is the real part of a complex one, which we haven't tested and which can change fast with the wavelength. The mean index doesn't rise from 656 nm to 486, where it is 3.67 and 3.13, so it has no Abbe number.", "Sunlight (AM1.5G) offers 62.3 mA/cm² above the band gap of 0.60 eV, of which a film 500 nm thick on a mirror, with no reflection at its front, absorbs 54.1. With only the radiative loss of a perfect absorber with that gap, a film's efficiency would be 16.3%. That is as uncertain as the absorption near the edge.", "The shift exceeds the gap that it corrects, so the strength of the absorption near the edge is uncertain.", "The onsets share the error of HSE06's gap. In our tests on 27 semiconductors to which it gave under 1 eV, HSE06 missed the measured gap by 0.2 eV on average.", "The remaining notes are on the crystal's structure and ground state.", "Learned potentials relaxed some other structures of this formula and put them higher, and DFT didn't calculate them, so one may still be lower.", "In r²SCAN+rVV10, a gap as narrow as this crystal's is often half the real one, or less."]}, "run_times": {"this_property": ["HSE06 single point with band energies, 2 runs (8 atoms, 100 k-points): 16 s (bands at 1 k-point) and 19 s (bands at 3 k-points) on 16 vCPUs (AMD EPYC).", "r²SCAN+rVV10 single point with independent-particle optics (8 atoms, 169 k-points, 89 bands, k·p interpolation between the k-points): 21 s on 4 vCPUs (AMD EPYC).", "r²SCAN+rVV10 single point with independent-particle optics (8 atoms, 169 k-points, 1 k-point for the optics, 11 empty bands): 12 s on 4 vCPUs (AMD EPYC).", "Together these used 12 vCPU-minutes."]}}